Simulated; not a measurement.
{"material": "Ru(0001) on Al₂O₃(100) (β-gallia structure)", "family": "metal films on oxides and halides", "design": {"metal": "Ru(0001)", "substrate": "theta-Al2O3(100)"}, "interface": "Ru(0001) on Al₂O₃(100) (β-gallia structure)", "metal_structure": "hcp", "model": "A clean film on a clean face, at 0 K. It is strained to a common cell with at least six of its atoms to a layer, and never to a smaller one or a multiple of that, even where the two lattices match, so it usually meets the face at many different sites. The work of adhesion is the work to part them, or twice the metal's surface energy if that is less. The contact angle follows from it by the Young–Dupré equation.", "method": "r²SCAN+rVV10 with PAW at 450 eV, in the DFT code. The learned potential PET-MAD searched for the face's reconstruction and the film's placing, and DFT relaxed the lowest that it found, with the ceramic's lower half held and the film's outer layers rigid. There is no dipole correction. Each material's crystal and surface energy, and an insulator's band edges, were calculated once beforehand, and aren't among this design's timed runs.", "check_against_measurements": {"summary": "The work of adhesion was compared with published wetting, mostly read at second hand (Harding 1970, Ogino 1973, Li 1992, Gladkikh 2015, and others). Nearly all is of liquid drops, whose works were divided by 0.78, the median ratio of the liquids' measured tensions to the calculated surface energies. On 46 pairs, changes were 0.73 J/m² off, against 0.84 for predicting none, but changes of substrate alone were no better than predicting none, and Fe, Co and Ni on silica came out about 1 J/m² too low. So the least change is supported only for a change of metal. A single contact angle, fitted to all pairs, does better, at 0.60. Pairs that reacted in the laboratory were left out, though some are allowed here, such as Ti on MgO. The angle was not scored, and the height and the barrier are unchecked. Three pairs that were found later, on Y₂O₃ and BaTiO₃, were missed by 0.4 to 0.6 J/m², and leave those figures nearly as they are. Only 16 of the listed crystals were compared, so the rest are unchecked, as are films of Sb, Bi and compounds.", "properties": {"work of adhesion": {"bar": "missed, with an error in a change of 0.73 J/m² where at most 0.45 was allowed, and 73% of signs right where 80% were needed", "least_change_taken_as_resolved": "0.8 J/m²"}}, "failed": {"a work of adhesion's change between two substrates": "an error in a change of 0.68 J/m², against a bar of 0.45 and 0.60 for predicting no change"}}, "work_of_adhesion_J_per_m2": 0.73, "work_to_part_J_per_m2": 0.73, "work_to_part_before_sides_relax_J_per_m2": 0.99, "work_to_part_by_PET_MAD_J_per_m2": 0.17, "given_back_as_sides_relax_J_per_m2": {"film": 0.08, "ceramic": 0.18}, "contact_angle_degrees": 141, "metal_surface_energy_J_per_m2": 3.24, "ceramic_surface_energy_mean_of_both_faces_J_per_m2": 1.01, "first_layer_above_highest_ceramic_atom_angstrom": 2.43, "first_layer_to_nearest_ceramic_atom": {"Ru–O": {"least_angstrom": 2.45, "mean_angstrom": 2.71, "film_atoms": 8, "film_atoms_near_the_least": 6, "near_means_within_angstrom": 0.35}, "Ru–Al": {"least_angstrom": 2.68, "mean_angstrom": 3.12, "film_atoms": 8, "film_atoms_near_the_least": 4, "near_means_within_angstrom": 0.35}}, "in_the_top_angstrom_of_a_cell_of_the_bare_face": "2 O and 2 Al", "area_angstrom2": 48.9, "film_principal_strains": [0.0408, -0.0668], "angle_as_laid_between_film_shortest_in_plane_bond_and_face_shortest_repeat_degrees": 32.8, "k_mesh": [5, 3, 1], "electron_barrier_with_HSE06_edges_eV": 2.67, "ceramic_HSE06_gap_on_its_mesh_eV": 6.62, "barrier_range_over_the_middle_atoms_eV": 0.25, "barrier_definition": "The bulk's HSE06 conduction edge, lined up on the electrostatic potential at the slab's middle atoms, less the slab's r²SCAN+rVV10 Fermi level. The range is the span of those atoms' line-ups. That span is between single sites of a thin, relaxed slab, and isn't the mean's error. In 173 test designs the innermost atoms alone moved the mean by at most about 0.25 eV.", "bulk_HSE06_and_r2SCAN_edges_seconds_on_16_CPUs": 48, "crystals": ["Al₂O₃ is indexed in C2/m, with a = 11.780 Å, b = 2.905 Å, c = 5.611 Å, β = 104.1°, as DFT relaxed it. It started from the Crystallography Open Database's entry 1200005, which PET-MAD relaxed first."], "structure_relaxed_by_PET_MAD": {"cell_angstrom": [[0.0, 5.611, 0.0], [-8.714, 0.0, 0.0], [0.0, 0.0, 29.466]], "elements": ["O", "O", "O", "O", "O", "O", "Al", "Al", "Al", "Al", "Al", "Al", "O", "O", "O", "O", "O", "O", "Al", "Al", "Al", "Al", "Al", "Al", "O", "O", "O", "O", "O", "O", "O", "O", "O", "O", "O", "O", "Al", "Al", "Al", "Al", "Al", "Al", "O", "O", "O", "O", "O", "O", "Al", "Al", "Al", "Al", "Al", "Al", "O", "O", "O", "O", "O", "O", "Ru", "Ru", "Ru", "Ru", "Ru", "Ru", "Ru", "Ru", "Ru", "Ru", "Ru", "Ru", "Ru", "Ru", "Ru", "Ru", "Ru", "Ru", "Ru", "Ru", "Ru", "Ru", "Ru", "Ru", "Ru", "Ru", "Ru", "Ru", "Ru", "Ru", "Ru", "Ru"], "positions_angstrom": [[-5.81, 2.686, 5.5], [-2.905, 2.686, 5.5], [0.0, 2.686, 5.5], [-5.81, 0.238, 5.529], [-2.905, 0.238, 5.529], [0.0, 0.238, 5.529], [-4.357, 1.467, 5.748], [-1.452, 1.467, 5.748], [-7.262, 1.467, 5.748], [-5.81, 4.261, 6.349], [-2.905, 4.261, 6.349], [-0.0, 4.261, 6.349], [-4.357, 4.24, 7.364], [-1.453, 4.24, 7.364], [-7.262, 4.24, 7.364], [-4.357, 1.496, 7.562], [-1.453, 1.496, 7.562], [-7.262, 1.496, 7.562], [-5.81, 1.459, 8.522], [-2.905, 1.459, 8.522], [-0.0, 1.459, 8.522], [-4.357, 4.338, 9.262], [-1.452, 4.338, 9.262], [-7.262, 4.338, 9.262], [-5.81, 5.516, 9.298], [-2.905, 5.516, 9.298], [0.0, 5.516, 9.298], [-5.81, 2.982, 9.436], [-2.905, 2.982, 9.436], [0.0, 2.982, 9.436], [-4.366, 4.167, 11.217], [-1.453, 4.153, 11.204], [-7.253, 4.167, 11.216], [-4.369, 1.638, 11.336], [-1.455, 1.634, 11.335], [-7.255, 1.639, 11.34], [-5.812, 2.823, 11.357], [-2.911, 2.81, 11.347], [0.001, 2.81, 11.347], [-4.369, 0.086, 12.138], [-1.454, 0.07, 12.114], [-7.252, 0.085, 12.138], [-5.81, 0.069, 13.165], [-2.907, 0.035, 13.109], [-0.002, 0.029, 13.106], [-5.811, 2.941, 13.279], [-2.916, 2.907, 13.236], [0.002, 2.903, 13.235], [-4.348, 2.923, 14.243], [-1.456, 2.827, 14.194], [-7.277, 2.908, 14.237], [-5.812, 0.121, 15.049], [-2.891, 0.055, 14.971], [-0.016, 0.055, 14.968], [-4.299, 1.375, 15.101], [-1.451, 1.25, 15.034], [-7.319, 1.354, 15.081], [-4.34, 4.473, 15.14], [-1.458, 4.351, 15.091], [-7.297, 4.454, 15.141], [-10.181, 9.075, 17.497], [-10.154, 6.183, 17.496], [-7.98, 7.569, 17.571], [-5.787, 8.892, 17.667], [-7.893, 4.665, 17.491], [-5.846, 6.221, 17.717], [-12.348, 7.481, 17.521], [-12.416, 4.747, 17.536], [-10.798, 7.567, 19.591], [-10.852, 4.8, 19.595], [-8.633, 6.095, 19.626], [-6.505, 7.622, 19.741], [-8.678, 9.007, 19.618], [-6.454, 4.721, 19.705], [-13.003, 6.189, 19.691], [-12.976, 8.908, 19.697], [-10.152, 8.966, 21.838], [-10.152, 6.16, 21.838], [-7.974, 7.563, 21.838], [-5.795, 8.966, 21.838], [-7.974, 4.757, 21.838], [-5.795, 6.16, 21.838], [-12.331, 7.563, 21.838], [-12.331, 4.757, 21.838], [-10.878, 7.563, 23.966], [-10.878, 4.757, 23.966], [-8.7, 6.16, 23.966], [-6.521, 7.563, 23.966], [-8.7, 8.966, 23.966], [-6.521, 4.757, 23.966], [-13.057, 6.16, 23.966], [-13.057, 8.966, 23.966]]}, "structure_relaxed_by_DFT": {"cell_angstrom": [[0.0, 5.611, 0.0], [-8.714, 0.0, 0.0], [0.0, 0.0, 29.466]], "elements": ["O", "O", "O", "O", "O", "O", "Al", "Al", "Al", "Al", "Al", "Al", "O", "O", "O", "O", "O", "O", "Al", "Al", "Al", "Al", "Al", "Al", "O", "O", "O", "O", "O", "O", "O", "O", "O", "O", "O", "O", "Al", "Al", "Al", "Al", "Al", "Al", "O", "O", "O", "O", "O", "O", "Al", "Al", "Al", "Al", "Al", "Al", "O", "O", "O", "O", "O", "O", "Ru", "Ru", "Ru", "Ru", "Ru", "Ru", "Ru", "Ru", "Ru", "Ru", "Ru", "Ru", "Ru", "Ru", "Ru", "Ru", "Ru", "Ru", "Ru", "Ru", "Ru", "Ru", "Ru", "Ru", "Ru", "Ru", "Ru", "Ru", "Ru", "Ru", "Ru", "Ru"], "positions_angstrom": [[-5.81, 2.686, 5.5], [-2.905, 2.686, 5.5], [0.0, 2.686, 5.5], [-5.81, 0.238, 5.529], [-2.905, 0.238, 5.529], [0.0, 0.238, 5.529], [-4.357, 1.467, 5.748], [-1.452, 1.467, 5.748], [-7.262, 1.467, 5.748], [-5.81, 4.261, 6.349], [-2.905, 4.261, 6.349], [-0.0, 4.261, 6.349], [-4.357, 4.24, 7.364], [-1.453, 4.24, 7.364], [-7.262, 4.24, 7.364], [-4.357, 1.496, 7.562], [-1.453, 1.496, 7.562], [-7.262, 1.496, 7.562], [-5.81, 1.459, 8.522], [-2.905, 1.459, 8.522], [-0.0, 1.459, 8.522], [-4.357, 4.338, 9.262], [-1.452, 4.338, 9.262], [-7.262, 4.338, 9.262], [-5.81, 5.516, 9.298], [-2.905, 5.516, 9.298], [0.0, 5.516, 9.298], [-5.81, 2.982, 9.436], [-2.905, 2.982, 9.436], [0.0, 2.982, 9.436], [-4.368, 4.172, 11.203], [-1.454, 4.159, 11.186], [-7.252, 4.171, 11.201], [-4.368, 1.642, 11.325], [-1.455, 1.638, 11.307], [-7.253, 1.642, 11.323], [-5.811, 2.825, 11.374], [-2.909, 2.813, 11.361], [0.001, 2.813, 11.36], [-4.373, 0.092, 12.138], [-1.456, 0.08, 12.098], [-7.248, 0.091, 12.133], [-5.813, 0.075, 13.153], [-2.904, 0.045, 13.084], [-0.004, 0.04, 13.075], [-5.812, 2.947, 13.265], [-2.909, 2.919, 13.223], [-0.001, 2.916, 13.219], [-4.344, 2.932, 14.234], [-1.454, 2.858, 14.199], [-7.281, 2.92, 14.231], [-5.811, 0.131, 15.044], [-2.89, 0.077, 14.929], [-0.016, 0.075, 14.913], [-4.292, 1.381, 15.082], [-1.446, 1.275, 15.015], [-7.331, 1.365, 15.067], [-4.329, 4.48, 15.124], [-1.455, 4.391, 15.08], [-7.311, 4.467, 15.128], [-10.187, 9.035, 17.53], [-10.14, 6.158, 17.541], [-7.958, 7.564, 17.547], [-5.763, 8.912, 17.649], [-7.902, 4.622, 17.499], [-5.846, 6.172, 17.688], [-12.346, 7.43, 17.509], [-12.384, 4.766, 17.54], [-10.821, 7.535, 19.58], [-10.835, 4.79, 19.597], [-8.639, 6.118, 19.634], [-6.487, 7.594, 19.696], [-8.686, 8.96, 19.61], [-6.467, 4.721, 19.675], [-13.015, 6.156, 19.652], [-12.982, 8.922, 19.676], [-10.15, 8.951, 21.793], [-10.15, 6.145, 21.793], [-7.971, 7.548, 21.793], [-5.792, 8.951, 21.793], [-7.971, 4.742, 21.793], [-5.792, 6.145, 21.793], [-12.328, 7.548, 21.793], [-12.328, 4.742, 21.793], [-10.876, 7.548, 23.921], [-10.876, 4.742, 23.921], [-8.697, 6.145, 23.921], [-6.518, 7.548, 23.921], [-8.697, 8.951, 23.921], [-6.518, 4.742, 23.921], [-13.054, 6.145, 23.921], [-13.054, 8.951, 23.921]]}, "run_times": ["search of a film's placings with PET-MAD (92 atoms): 69 s on 16 vCPUs (AMD EPYC).", "r²SCAN+rVV10 relaxation of a slab, 5 runs (32 to 92 atoms): 50 to 381 s each on 16 vCPUs (AMD EPYC, Intel Xeon).", "r²SCAN+rVV10 levels of a slab (92 atoms): 70 s on 16 vCPUs (AMD EPYC)."]}